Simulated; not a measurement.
{"formula": "K4P2O7", "space_group": "P6_3/mmc", "property": "dielectric response", "method": {"name": "r²SCAN perturbation theory, at 0 K", "program": "dft", "known_error": "In our tests against measurements, in r²SCAN, electronic permittivities of main-group and closed-shell compounds were typically 4% too high (65 crystals)."}, "notes": ["The indices and the reflectance, at normal incidence, hold well below the gap and above the vibrations, and the polarisability is by Clausius and Mossotti's relation. A single permittivity is a mean over directions, and the single index and the reflectance follow from the mean electronic permittivity. The principal indices are listed lowest first, and the birefringence is their spread.", "Tensors have x along a and y in the plane of a and b, and a Born tensor is that of the atom at its site's listed position, with a row for each direction of the field. An element's sites are numbered in the structure's order.", "The listed frequencies are harmonic, at Γ and transverse, with each degenerate set given once, and a negative one is imaginary. Stability away from Γ wasn't calculated.", "The remaining notes are on the crystal's structure and ground state.", "A real form can lie above another if it is made at high pressure or temperature. DFT can also misrank two forms, as r²SCAN puts rutile above anatase, and hcp Co above bcc.", "The gap in r²SCAN is typically 20 to 30% too narrow, by our tests."], "caution": "The crystal's structure or ground state is in some doubt; see the notes after the results.", "structure": {"cell": {"a": 5.917, "c": 14.882}, "sites": [["K", "2a", 0, 0, 0], ["K", "2b", 0, 0, 0.25], ["K", "4f", "1/3", "2/3", 0.5794], ["P", "4f", "1/3", "2/3", 0.1421], ["O", "2c", "1/3", "2/3", 0.25], ["O", "12k", 0.1909, 0.3818, 0.1136]], "relaxed_in": "r²SCAN", "starting_structure": "a measured one from the Crystallography Open Database"}, "values": {"static_permittivity": null, "electronic_permittivity": 2.21, "ionic_permittivity": null, "refractive_index": 1.49, "principal_refractive_indices": [1.481, 1.481, 1.497], "birefringence": 0.015, "reflectance_below_the_gap": 0.038, "electronic_polarisability_Å3_per_formula_unit": 15.5, "static_permittivity_tensor": null, "electronic_permittivity_tensor": [[2.19, 0, 0], [0, 2.19, 0], [0, 0, 2.24]], "born_charges_e": [{"site": "K1", "mean": 1.23, "tensor": [[1.2, 0, 0], [0, 1.2, 0], [0, 0, 1.3]]}, {"site": "K2", "mean": 1.15, "tensor": [[1.11, 0, 0], [0, 1.11, 0], [0, 0, 1.23]]}, {"site": "K3", "mean": 1.16, "tensor": [[1.22, 0, 0], [0, 1.22, 0], [0, 0, 1.05]]}, {"site": "P", "mean": 3.24, "tensor": [[2.97, 0, 0], [0, 2.97, 0], [0, 0, 3.77]]}, {"site": "O1", "mean": -1.95, "tensor": [[-0.84, 0, 0], [0, -0.84, 0], [0, 0, -4.16]]}, {"site": "O2", "mean": -1.54, "tensor": [[-1.19, 0, 0], [0, -2.1, -0.24], [0, -0.37, -1.34]]}], "infrared_active_frequencies_cm-1": [-124, 91, 100, 121, 141, 188, 214, 392, 523, 531, 951, 1058, 1116], "permittivity_that_each_adds": null, "other_optical_frequencies_cm-1": [-131, -79, -78, -70, -69, 49, 53, 76, 78, 87, 96, 98, 100, 113, 121, 125, 167, 172, 185, 321, 322, 327, 343, 395, 517, 519, 532, 577, 688, 689, 995, 1033, 1033, 1109, 1113, 1114, 1114], "highest_polar_longitudinal_frequency_cm-1": 1179}, "measured": ["Measured on K4P2O7 (phase not stated): refractive index 1.502 (at 589 nm, along c).", "Measured on K4P2O7 (phase not stated): refractive index 1.495 (at 589 nm, in the basal plane)."], "ground_state": {"method": "r²SCAN", "program": "dft", "energy_above_hull_meV_per_atom": 23, "magnetic_order": "none"}, "notes_on_the_results": {"notes": ["The static permittivity is too unsure to count as a result. A vibration at Γ is imaginary, at 131i cm⁻¹, so in r²SCAN the crystal would distort, unless zero-point motion or heat holds it. The ions' response holds only at a minimum. Moving the atoms along the vibration at 131i cm⁻¹ would lower the space group to Cmcm, or further, depending on how its components are combined. From the electrons and the real vibrations alone, the static permittivity would be 8.00 in the plane of a and b and 6.86 along c, with a mean of 7.62. That leaves out a polar vibration that came out imaginary or at zero, so a real crystal's value may be far higher for a field along that vibration's dipole.", "The lowest optical vibration's kinetic energy is 94% O, and the highest one's 57% O and 43% P.", "By site, the lowest vibration's kinetic energy is 57% O2 and 37% O1.", "The structure's symmetry forbids piezoelectricity.", "The remaining notes are on the crystal's structure and ground state.", "The crystal lies 23 meV per atom above another structure of this formula, one built by analogy with a form of K₃LiP₂O₇, in space group C2."]}, "run_times": {"this_property": ["r²SCAN DFPT Γ-point phonons, permittivity and Born charges with their ground state (26 atoms, 32 k-points, further k-points of its own for the field's response): 54 s on 16 vCPUs (AMD EPYC)."]}}